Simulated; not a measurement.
{"formula": "Ti6InSb", "space_group": "Pm-3", "property": "optical response and colour of a metal", "method": {"name": "r²SCAN", "program": "dft", "known_error": "In our tests on 21 metals, its reflectance near 633 nm missed the measured one by 4 percentage points in the median, but by 19 to 28 in copper, TiN and AuAl₂, and in an earlier test by 38 in VN."}, "notes": ["The spectrum is that of independent particles, without local fields or spin–orbit coupling. The free electrons' damping isn't calculated, but taken as 0.1 eV. The transitions between bands are smeared by 0.1 eV, and their lifetimes, which would smooth peaks and dips, are left out.", "A reflectance is a flat surface's at normal incidence, and the colour is that of its mirror reflection in daylight. They and ε are means over polarisations. The film is free-standing and has that mean ε, and the sunlight is AM1.5G. The sphere is far smaller than the wavelength, and a value for a range is a mean over photon energy.", "These are the figures of the magnetic order that is given, and can change much with that order. The plasma energy and colour can be far off if the moments are false.", "The lowest plasmon is taken as the first energy at which ε₁ rises through zero with an ε₂ under 2, or under 5 if that zero is sharp. The strongest peak of energy loss can lie far higher. Over 8 eV ε₁ often grazes zero, so the plasmon can be many eV wide, and another zero could have counted. Its energy hasn't been tested against measurement.", "The remaining notes are on the crystal's structure and ground state.", "r²SCAN can give a metal moments that are too large, or that the real one lacks, and can choose the wrong order."], "structure": {"cell": {"a": 5.265}, "sites": [["Ti", "6f", 0.2491, 0, 0.5], ["In", "1a", 0, 0, 0], ["Sb", "1b", 0.5, 0.5, 0.5]], "relaxed_in": "r²SCAN", "starting_structure": "a calculated one from the Open Quantum Materials Database"}, "values": {"unscreened_plasma_energy_of_free_electrons_eV": 2.68, "lowest_plasmon_eV": 16.63, "interband_onset_eV": null, "reflectance_percent": {"450 nm": 53, "550 nm": 56, "633 nm": 55, "650 nm": 55}, "permittivity_at_633_nm": {"ε1": 0.87, "ε2": 23}, "interband_ε2": {"0.5 eV": 46, "0.75 eV": 43, "1 eV": 34, "1.25 eV": 30, "1.5 eV": 30, "2 eV": 23, "3 eV": 12, "5 eV": 8.0}, "colour_CIELAB": {"L*": 79, "a*": -1, "b*": 3, "C*": 3}, "sunlight_absorbed_by_an_opaque_piece_percent": 44, "daylight_through_a_10_nm_film_percent": 21, "absorption_of_a_small_sphere_in_water_um2_per_um3": {"400 to 700 nm": 16, "700 to 1350 nm": 4.5}, "mean_interband_ε2_from_800_to_2500_nm": 36}, "ground_state": {"method": "r²SCAN", "program": "dft", "energy_above_hull_meV_per_atom": 1, "magnetic_order": "ferromagnetic"}, "notes_on_the_results": {"notes": ["The mean ε₁ first rises through zero at 0.38 eV, but with an ε₂ of 59 that is too damped to count as a plasmon. The lowest zero that is sharp, or has little loss, is the plasmon at 16.63 eV.", "The mean ε₂ of the transitions between bands is already over 1 at 0.3 eV, the lowest energy that is looked at, so no onset is given. A clear window, in which it stays under 1 just above the plasmon, is looked for only where the plasmon lies under 5 eV.", "The absorption of a small sphere of it in water has no strong, clear peak between 0.5 and 5 eV, but rises to 58 μm² per μm³ by 5 eV. The sphere's plasmon needs ε₁ near −3.5 and a small ε₂."]}, "run_times": {"this_property": ["r²SCAN single point with independent-particle optics, with its SCF unconverged, 2 runs (8 atoms, 864 k-points, 74 empty bands, spin-polarised): 5.0 to 9.2 min each on 4 vCPUs (AMD EPYC).", "r²SCAN single point with independent-particle optics (8 atoms, 864 k-points, 74 empty bands, k·p interpolation between the k-points, spin-polarised): 7.2 min on 16 vCPUs (AMD EPYC).", "Together these used 2.9 vCPU-hours."]}}